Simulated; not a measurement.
{"material": "amorphous Ge₃₈As₃₁Se₃₁", "nominal_atomic_percent": {"As": 31.0, "Ge": 38.0, "Se": 31.0}, "how_its_cells_were_made": "A learned potential (a NEP) cooled 6 melts of about 100 atoms (starting temperature 1200 K) at 0.7 K/ps, under 0.3 GPa, and another, PET-MAD, annealed them. VASP, in r²SCAN+rVV10 without spin, then relaxed each glass's atoms and volume at 0 K. The melts were cooled under a load, which was chosen to bring six trial glasses near their measured densities. So fast a quench leaves more disorder than a real glass has, and the composition may really crystallise or unmix.", "cell": "Number 4 of 6. One cell's values scatter about the glass's.", "atoms_in_the_cell": {"As": 32, "Ge": 39, "Se": 32}, "structure": {"method": "A learned potential's quench, last relaxed in r²SCAN+rVV10 by our DFT code.", "cubic_cell_side_angstrom": 14.017, "positions_angstrom": {"As": [[12.39, 11.12, 0.09], [6.96, 1.34, 2.77], [11.88, 3.85, 12.24], [11.51, 6.6, 4.77], [13.09, 1.97, 8.93], [3.29, 9.37, 3.54], [4.28, 7.36, 2.6], [13.36, 13.91, 12.06], [12.46, 13.54, 0.36], [13.89, 5.19, 2.29], [2.33, 3.86, 8.68], [1.43, 8.07, 0.54], [2.61, 0.55, 11.42], [4.03, 1.0, 1.06], [6.74, 6.56, 13.26], [1.29, 4.9, 10.7], [3.01, 5.64, 3.98], [10.87, 5.71, 6.99], [5.45, 13.42, 2.33], [8.04, 2.46, 11.27], [2.74, 9.06, 10.53], [2.22, 4.41, 1.99], [5.88, 2.67, 0.96], [6.75, 9.77, 10.79], [6.69, 13.11, 13.4], [9.07, 9.39, 10.07], [8.37, 6.1, 11.42], [8.94, 12.98, 9.89], [0.66, 6.51, 4.23], [5.33, 7.45, 6.57], [1.0, 1.5, 12.99], [10.53, 11.28, 10.6]], "Ge": [[1.04, 8.87, 8.8], [9.07, 9.18, 6.93], [11.9, 1.62, 11.13], [9.11, 13.54, 13.72], [10.15, 11.33, 13.05], [9.88, 7.98, 11.9], [6.43, 1.51, 12.84], [9.64, 0.66, 11.51], [1.11, 8.56, 2.95], [3.33, 8.76, 5.96], [4.46, 2.16, 11.49], [6.95, 12.19, 11.1], [12.03, 9.82, 2.15], [4.64, 6.07, 11.9], [0.82, 10.26, 13.69], [3.11, 11.04, 6.89], [8.2, 3.57, 7.24], [5.39, 11.71, 7.69], [10.1, 0.48, 7.52], [6.6, 9.55, 6.84], [0.84, 13.84, 0.78], [1.47, 0.64, 6.01], [9.56, 8.11, 4.6], [2.63, 2.12, 2.74], [11.67, 4.4, 3.52], [9.23, 0.82, 1.92], [2.25, 6.99, 11.89], [10.42, 3.04, 1.76], [6.07, 7.82, 4.23], [11.5, 11.33, 5.36], [4.55, 13.76, 4.6], [13.5, 6.52, 0.08], [9.39, 4.12, 12.5], [11.16, 8.06, 7.73], [1.53, 1.67, 9.47], [4.67, 3.45, 9.35], [12.86, 7.88, 9.53], [10.65, 1.62, 5.36], [6.72, 9.01, 13.13]], "Se": [[13.3, 5.55, 9.36], [6.56, 10.18, 4.49], [0.6, 0.9, 2.88], [12.52, 9.16, 6.12], [9.95, 2.74, 8.62], [1.13, 10.68, 11.39], [2.76, 0.24, 7.98], [11.74, 7.58, 1.52], [8.94, 4.58, 0.77], [12.25, 8.4, 11.82], [8.75, 3.09, 4.95], [12.36, 2.83, 0.35], [2.21, 11.91, 0.74], [12.46, 13.87, 8.05], [9.56, 11.47, 6.84], [1.05, 11.16, 8.06], [5.99, 2.69, 7.45], [5.44, 10.01, 0.66], [10.57, 13.86, 3.63], [2.53, 12.45, 4.96], [8.46, 5.93, 7.43], [1.71, 7.39, 7.06], [10.04, 10.27, 3.37], [8.02, 6.78, 3.4], [9.15, 9.23, 13.87], [12.66, 2.96, 5.13], [3.6, 1.99, 4.95], [5.08, 12.86, 9.78], [6.3, 13.3, 6.12], [5.66, 5.54, 9.79], [13.88, 10.56, 3.4], [3.67, 4.0, 12.79]]}}, "density": {"method": "The volume that VASP's r²SCAN+rVV10 gave after the learned potential's quench.", "known_error": "It was about 4% under the measured density in 32 chalcogenide glasses and films.", "g_per_cm3": 4.68}, "thermal_conductivity": {"method": "Calculated by the harmonic theory of Allen and Feldman, in r²SCAN+rVV10 without spin, by our plane-wave PAW DFT code. That relaxed the cell's atoms again at its volume, to 0.003 eV/Å, and found its force constants by perturbation theory, at 300 eV and Γ. They were interpolated to 4×4×4 wavevectors, with the long-ranged forces of the Born charges. A mode's diffusivity sums its couplings to the others by the heat flux, and we gave that sum's delta function a Gaussian's standard deviation of 0.46 meV, which is four spacings of the lower half of the modes. The modes have Bose–Einstein statistics, and the structure is frozen at every temperature. Anharmonicity, the long free paths of sound waves, any electrons' heat and a film's interfaces are left out.", "known_error": "It usually reads low, and it failed its check on changes. For about 35 chalcogenide glasses and films at room temperature, it gave a median of about 0.75 of the measured value, and 0.6 to 1.15 for eight in ten. Most bulk selenides read about 0.7, as did Ge₂Sb₂Te₅, the best-measured film, while one laboratory's films and two Te-rich glasses mostly read high. It followed the changes among bulk Ge–Ga–Se glasses, but among like tellurides it did worse than assuming none. Other temperatures are unchecked, and many such glasses soften or crystallise below 600 K.", "at_300_k_w_per_m_k": 0.198, "along_x_y_and_z_at_300_k_w_per_m_k": [0.213, 0.193, 0.19], "by_temperature_w_per_m_k": {"100 K": 0.173, "150 K": 0.187, "200 K": 0.193, "250 K": 0.197, "300 K": 0.198, "400 K": 0.2, "500 K": 0.201, "600 K": 0.202}}, "dielectric_response": {"method": "Perturbation theory in r²SCAN+rVV10 by our DFT code, on one shifted k-point, with the ions' part from the harmonic modes at Γ. One soft mode can dominate that part in a cell.", "known_error": "These weren't checked against measurements, and defect levels in a quenched cell's gap can inflate them. In 99 chalcogenide cells the electronic constant was a median 6% above that of a method in VASP, and the static one 9%. In this cell, the program warned that the k-points may be too few for this response.", "electronic_dielectric_constant": 11.4, "static_dielectric_constant": 16.1, "mean_born_charges_e": {"As": -0.32, "Ge": 1.76, "Se": -1.83}}, "run_times": ["r²SCAN+rVV10 relaxation, perturbation theory with a field and Allen–Feldman sums in our DFT code (103 atoms): 1,073 s on 16 vCPUs (AMD EPYC)."]}